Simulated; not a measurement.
{"material": "Bi(0001) on MoO₂(100) (tugarinovite structure)", "family": "metal films on metallic oxides", "design": {"metal": "Bi(0001)", "substrate": "MoO2(100)"}, "interface": "Bi(0001) on MoO₂(100) (tugarinovite structure)", "metal_structure": "α-arsenic", "model": "A clean film on a clean face, at 0 K. It is strained to a common cell with at least six of its atoms to a layer, and never to a smaller one or a multiple of that, even where the two lattices match, so it usually meets the face at many different sites. The work of adhesion is the work to part them, or twice the metal's surface energy if that is less. The contact angle follows from it by the Young–Dupré equation.", "method": "r²SCAN+rVV10 with PAW at 450 eV, in the DFT code. The learned potential PET-MAD searched for the face's reconstruction and the film's placing, and DFT relaxed the lowest that it found, with the ceramic's lower half held and the film's outer layers rigid. There is no dipole correction. Each material's crystal and surface energy, and an insulator's band edges, were calculated once beforehand, and aren't among this design's timed runs.", "check_against_measurements": {"summary": "No measurement of wetting was found for these crystals, so the values are unchecked. On insulating oxides and halides, the same method's changes were 0.73 J/m² off, against 0.84 for predicting none.", "properties": {}}, "known_limit": "There is no Hubbard U, and no spin unless the metal is a magnet, so the oxide's metal ions at the cut face may be poorly described.", "warnings": ["There is no spin–orbit coupling, which weakens the bonds of metallic bismuth, and lowers the conduction edge of a compound of lead or bismuth."], "work_of_adhesion_J_per_m2": 0.5, "work_to_part_J_per_m2": 0.5, "work_to_part_before_sides_relax_J_per_m2": 0.59, "work_to_part_by_PET_MAD_J_per_m2": 0.24, "given_back_as_sides_relax_J_per_m2": {"film": 0.05, "ceramic": 0.04}, "contact_angle_degrees": 53, "metal_surface_energy_J_per_m2": 0.31, "ceramic_surface_energy_mean_of_both_faces_J_per_m2": 1.7, "first_layer_above_highest_ceramic_atom_angstrom": 2.32, "first_layer_to_nearest_ceramic_atom": {"Bi–O": {"least_angstrom": 2.72, "mean_angstrom": 2.97, "film_atoms": 8, "film_atoms_near_the_least": 6, "near_means_within_angstrom": 0.35}, "Bi–Mo": {"least_angstrom": 3.1, "mean_angstrom": 3.44, "film_atoms": 8, "film_atoms_near_the_least": 4, "near_means_within_angstrom": 0.35}}, "in_the_top_angstrom_of_a_cell_of_the_bare_face": "2 O and 2 Mo", "area_angstrom2": 136.8, "film_principal_strains": [0.0282, -0.0603], "angle_as_laid_between_film_shortest_in_plane_bond_and_face_shortest_repeat_degrees": 18.3, "k_mesh": [4, 2, 1], "crystals": ["MoO₂ is indexed in P21/c, with a = 5.522 Å, b = 4.864 Å, c = 5.625 Å, β = 120.2°, as DFT relaxed it. It started from the Materials Project's entry mp-559140, which PET-MAD relaxed first.", "Bi is indexed in R-3m, with a = 4.521 Å, c = 12.034 Å, as DFT relaxed it. It started from the Crystallography Open Database's entry 9009658, which PET-MAD relaxed first."], "structure_relaxed_by_PET_MAD": {"cell_angstrom": [[4.864, 5.625, 0.0], [-14.591, 11.25, 0.0], [0.0, 0.0, 32.048]], "elements": ["O", "O", "O", "O", "O", "O", "O", "O", "O", "O", "Mo", "Mo", "Mo", "Mo", "Mo", "Mo", "Mo", "Mo", "Mo", "Mo", "O", "O", "O", "O", "O", "O", "O", "O", "O", "O", "O", "O", "O", "O", "O", "O", "O", "O", "O", "O", "Mo", "Mo", "Mo", "Mo", "Mo", "Mo", "Mo", "Mo", "Mo", "Mo", "O", "O", "O", "O", "O", "O", "O", "O", "O", "O", "O", "O", "O", "O", "O", "O", "O", "O", "O", "O", "Mo", "Mo", "Mo", "Mo", "Mo", "Mo", "Mo", "Mo", "Mo", "Mo", "O", "O", "O", "O", "O", "O", "O", "O", "O", "O", "O", "O", "O", "O", "O", "O", "O", "O", "O", "O", "Mo", "Mo", "Mo", "Mo", "Mo", "Mo", "Mo", "Mo", "Mo", "Mo", "O", "O", "O", "O", "O", "O", "O", "O", "O", "O", "Bi", "Bi", "Bi", "Bi", "Bi", "Bi", "Bi", "Bi", "Bi", "Bi", "Bi", "Bi", "Bi", "Bi", "Bi", "Bi", "Bi", "Bi", "Bi", "Bi", "Bi", "Bi", "Bi", "Bi", "Bi", "Bi", "Bi", "Bi", "Bi", "Bi", "Bi", "Bi", "Bi", "Bi", "Bi", "Bi", "Bi", "Bi", "Bi", "Bi", "Bi", "Bi", "Bi", "Bi", "Bi", "Bi", "Bi", "Bi"], "positions_angstrom": [[-8.379, 13.353, 5.5], [-3.515, 7.728, 5.5], [-8.379, 7.728, 5.5], [1.348, 2.103, 5.5], [1.348, 7.728, 5.5], [-13.508, 10.54, 5.5], [-3.781, 10.54, 5.5], [-8.644, 10.54, 5.5], [1.083, 4.915, 5.5], [-3.781, 4.915, 5.5], [-7.446, 14.974, 6.249], [-2.582, 9.349, 6.249], [-7.446, 9.349, 6.249], [2.281, 3.724, 6.249], [-2.582, 3.724, 6.249], [-9.577, 12.161, 6.249], [-4.713, 6.536, 6.249], [-4.713, 12.161, 6.249], [0.151, 0.911, 6.249], [0.151, 6.536, 6.249], [-5.938, 13.698, 6.699], [-1.074, 8.073, 6.699], [-5.938, 8.073, 6.699], [-10.801, 13.698, 6.699], [-1.074, 2.448, 6.699], [-11.085, 10.886, 6.699], [-6.222, 5.261, 6.699], [-6.222, 10.886, 6.699], [3.506, 5.261, 6.699], [-1.358, 5.261, 6.699], [-8.358, 14.536, 7.858], [-3.494, 8.911, 7.858], [-8.358, 8.911, 7.858], [1.37, 3.286, 7.858], [-3.494, 3.286, 7.858], [-8.666, 11.724, 7.859], [-3.802, 6.098, 7.859], [-3.802, 11.724, 7.859], [-13.53, 11.724, 7.859], [1.062, 6.098, 7.859], [-12.085, 10.482, 8.401], [-2.358, 10.482, 8.401], [-7.222, 10.482, 8.401], [2.506, 4.856, 8.401], [-2.358, 4.856, 8.401], [-9.802, 7.669, 8.402], [-0.074, 7.669, 8.402], [-4.938, 7.669, 8.402], [-9.802, 13.294, 8.402], [-0.074, 2.043, 8.402], [-10.68, 9.342, 9.159], [-0.953, 9.342, 9.159], [-5.816, 9.342, 9.159], [-10.68, 14.967, 9.159], [-0.953, 3.716, 9.159], [-6.343, 12.154, 9.159], [-1.479, 6.529, 9.159], [-6.343, 6.529, 9.159], [-11.207, 12.154, 9.159], [3.384, 6.529, 9.159], [-13.105, 10.517, 10.212], [-3.38, 10.525, 10.214], [-8.234, 10.53, 10.216], [1.473, 4.882, 10.215], [-3.396, 4.887, 10.212], [-8.771, 13.318, 10.222], [-3.919, 7.719, 10.202], [-8.775, 7.709, 10.21], [0.94, 2.075, 10.212], [0.942, 7.706, 10.213], [-7.342, 12.202, 11.024], [-2.513, 6.571, 10.966], [-7.355, 6.586, 11.001], [-12.228, 12.202, 10.975], [2.348, 6.559, 10.981], [-9.647, 15.003, 10.983], [-4.797, 9.402, 10.994], [-9.661, 9.391, 10.971], [0.052, 3.746, 10.983], [-4.799, 3.766, 11.006], [-10.78, 10.979, 11.533], [-5.929, 5.335, 11.559], [-5.904, 10.976, 11.563], [3.805, 5.334, 11.53], [-1.08, 5.327, 11.524], [-6.246, 13.796, 11.561], [-1.374, 8.146, 11.536], [-6.236, 8.159, 11.553], [-11.106, 13.784, 11.523], [-1.393, 2.515, 11.546], [-8.342, 11.821, 12.744], [-3.549, 6.202, 12.639], [-3.503, 11.822, 12.658], [-13.24, 11.822, 12.689], [1.316, 6.18, 12.694], [-8.626, 14.638, 12.694], [-3.781, 8.992, 12.669], [-8.644, 9.021, 12.644], [1.066, 3.372, 12.711], [-3.792, 3.376, 12.709], [-7.133, 13.351, 13.236], [-2.318, 7.708, 13.144], [-7.175, 7.751, 13.21], [-12.02, 13.351, 13.152], [-2.322, 2.062, 13.163], [-9.85, 10.543, 13.143], [-5.011, 4.905, 13.222], [-4.949, 10.54, 13.221], [-9.852, 16.16, 13.146], [-0.171, 4.881, 13.152], [-5.873, 12.153, 13.873], [-1.162, 6.468, 13.902], [-6.001, 6.5, 13.89], [-10.799, 12.154, 13.881], [-1.108, 0.868, 13.9], [-11.007, 9.35, 13.944], [-1.352, 9.281, 13.886], [-6.204, 9.341, 13.863], [-11.067, 14.946, 13.863], [-1.364, 3.677, 13.901], [-0.619, 2.713, 16.645], [3.427, 4.237, 16.802], [-4.147, 5.548, 16.238], [0.127, 7.022, 16.428], [-8.102, 8.306, 16.194], [-3.774, 9.924, 16.157], [-11.972, 11.268, 16.526], [-7.619, 12.807, 16.388], [-1.66, 5.182, 18.028], [2.464, 6.634, 18.385], [-5.416, 7.912, 17.687], [-1.152, 9.411, 17.804], [-9.21, 10.675, 17.772], [-4.974, 12.129, 17.852], [1.833, 2.263, 18.416], [-8.564, 14.943, 18.315], [0.483, 4.617, 20.924], [-0.125, 0.398, 20.924], [-3.165, 7.429, 20.924], [-3.773, 3.21, 20.924], [-6.813, 10.242, 20.924], [-7.421, 6.023, 20.924], [-10.461, 13.054, 20.924], [-11.069, 8.836, 20.924], [-1.139, 2.742, 22.536], [3.117, 4.148, 22.536], [-4.786, 5.554, 22.536], [-0.531, 6.96, 22.536], [-8.434, 8.367, 22.536], [-4.178, 9.773, 22.536], [-12.082, 11.179, 22.536], [-7.826, 12.586, 22.536], [-2.152, 5.085, 24.935], [2.104, 6.492, 24.935], [-5.8, 7.898, 24.935], [-1.544, 9.304, 24.935], [-9.447, 10.71, 24.935], [-5.192, 12.117, 24.935], [1.496, 2.273, 24.935], [-8.84, 14.929, 24.935], [0.483, 4.617, 26.548], [-0.125, 0.398, 26.548], [-3.165, 7.429, 26.548], [-3.773, 3.21, 26.548], [-6.813, 10.242, 26.548], [-7.421, 6.023, 26.548], [-10.461, 13.054, 26.548], [-11.069, 8.836, 26.548]]}, "structure_relaxed_by_DFT": {"cell_angstrom": [[4.864, 5.625, 0.0], [-14.591, 11.25, 0.0], [0.0, 0.0, 32.048]], "elements": ["O", "O", "O", "O", "O", "O", "O", "O", "O", "O", "Mo", "Mo", "Mo", "Mo", "Mo", "Mo", "Mo", "Mo", "Mo", "Mo", "O", "O", "O", "O", "O", "O", "O", "O", "O", "O", "O", "O", "O", "O", "O", "O", "O", "O", "O", "O", "Mo", "Mo", "Mo", "Mo", "Mo", "Mo", "Mo", "Mo", "Mo", "Mo", "O", "O", "O", "O", "O", "O", "O", "O", "O", "O", "O", "O", "O", "O", "O", "O", "O", "O", "O", "O", "Mo", "Mo", "Mo", "Mo", "Mo", "Mo", "Mo", "Mo", "Mo", "Mo", "O", "O", "O", "O", "O", "O", "O", "O", "O", "O", "O", "O", "O", "O", "O", "O", "O", "O", "O", "O", "Mo", "Mo", "Mo", "Mo", "Mo", "Mo", "Mo", "Mo", "Mo", "Mo", "O", "O", "O", "O", "O", "O", "O", "O", "O", "O", "Bi", "Bi", "Bi", "Bi", "Bi", "Bi", "Bi", "Bi", "Bi", "Bi", "Bi", "Bi", "Bi", "Bi", "Bi", "Bi", "Bi", "Bi", "Bi", "Bi", "Bi", "Bi", "Bi", "Bi", "Bi", "Bi", "Bi", "Bi", "Bi", "Bi", "Bi", "Bi", "Bi", "Bi", "Bi", "Bi", "Bi", "Bi", "Bi", "Bi", "Bi", "Bi", "Bi", "Bi", "Bi", "Bi", "Bi", "Bi"], "positions_angstrom": [[-8.379, 13.353, 5.5], [-3.515, 7.728, 5.5], [-8.379, 7.728, 5.5], [1.348, 2.103, 5.5], [1.348, 7.728, 5.5], [-13.508, 10.54, 5.5], [-3.781, 10.54, 5.5], [-8.644, 10.54, 5.5], [1.083, 4.915, 5.5], [-3.781, 4.915, 5.5], [-7.446, 14.974, 6.249], [-2.582, 9.349, 6.249], [-7.446, 9.349, 6.249], [2.281, 3.724, 6.249], [-2.582, 3.724, 6.249], [-9.577, 12.161, 6.249], [-4.713, 6.536, 6.249], [-4.713, 12.161, 6.249], [0.151, 0.911, 6.249], [0.151, 6.536, 6.249], [-5.938, 13.698, 6.699], [-1.074, 8.073, 6.699], [-5.938, 8.073, 6.699], [-10.801, 13.698, 6.699], [-1.074, 2.448, 6.699], [-11.085, 10.886, 6.699], [-6.222, 5.261, 6.699], [-6.222, 10.886, 6.699], [3.506, 5.261, 6.699], [-1.358, 5.261, 6.699], [-8.358, 14.536, 7.858], [-3.494, 8.911, 7.858], [-8.358, 8.911, 7.858], [1.37, 3.286, 7.858], [-3.494, 3.286, 7.858], [-8.666, 11.724, 7.859], [-3.802, 6.098, 7.859], [-3.802, 11.724, 7.859], [-13.53, 11.724, 7.859], [1.062, 6.098, 7.859], [-12.085, 10.482, 8.401], [-2.358, 10.482, 8.401], [-7.222, 10.482, 8.401], [2.506, 4.856, 8.401], [-2.358, 4.856, 8.401], [-9.802, 7.669, 8.402], [-0.074, 7.669, 8.402], [-4.938, 7.669, 8.402], [-9.802, 13.294, 8.402], [-0.074, 2.043, 8.402], [-10.68, 9.342, 9.159], [-0.953, 9.342, 9.159], [-5.816, 9.342, 9.159], [-10.68, 14.967, 9.159], [-0.953, 3.716, 9.159], [-6.343, 12.154, 9.159], [-1.479, 6.529, 9.159], [-6.343, 6.529, 9.159], [-11.207, 12.154, 9.159], [3.384, 6.529, 9.159], [-13.094, 10.518, 10.214], [-3.379, 10.516, 10.208], [-8.23, 10.525, 10.211], [1.481, 4.881, 10.217], [-3.386, 4.887, 10.211], [-8.778, 13.321, 10.218], [-3.926, 7.714, 10.204], [-8.779, 7.704, 10.205], [0.935, 2.077, 10.217], [0.934, 7.705, 10.217], [-7.338, 12.198, 11.0], [-2.52, 6.57, 10.961], [-7.36, 6.573, 10.986], [-12.223, 12.196, 10.965], [2.349, 6.556, 10.973], [-9.642, 15.004, 10.972], [-4.813, 9.392, 10.985], [-9.659, 9.384, 10.968], [0.052, 3.742, 10.977], [-4.803, 3.76, 10.987], [-10.772, 10.967, 11.518], [-5.934, 5.323, 11.522], [-5.91, 10.966, 11.527], [3.812, 5.331, 11.514], [-1.077, 5.323, 11.511], [-6.233, 13.78, 11.524], [-1.384, 8.142, 11.515], [-6.241, 8.144, 11.52], [-11.103, 13.779, 11.502], [-1.394, 2.506, 11.526], [-8.333, 11.783, 12.687], [-3.548, 6.173, 12.612], [-3.5, 11.788, 12.635], [-13.23, 11.789, 12.656], [1.319, 6.151, 12.654], [-8.631, 14.606, 12.654], [-3.795, 8.968, 12.637], [-8.648, 8.987, 12.619], [1.057, 3.341, 12.679], [-3.802, 3.345, 12.667], [-7.139, 13.326, 13.192], [-2.335, 7.696, 13.112], [-7.178, 7.716, 13.18], [-12.023, 13.325, 13.111], [-2.332, 2.048, 13.136], [-9.841, 10.522, 13.125], [-5.014, 4.883, 13.18], [-4.971, 10.513, 13.192], [-9.84, 16.142, 13.12], [-0.162, 4.868, 13.126], [-5.85, 12.161, 13.844], [-1.173, 6.463, 13.88], [-5.966, 6.508, 13.863], [-10.774, 12.152, 13.859], [-1.113, 0.857, 13.887], [-11.038, 9.342, 13.903], [-1.37, 9.292, 13.872], [-6.239, 9.344, 13.853], [-11.076, 14.932, 13.823], [-1.392, 3.68, 13.864], [-0.661, 2.711, 16.422], [3.371, 4.281, 16.534], [-4.151, 5.558, 16.122], [0.165, 7.058, 16.177], [-8.169, 8.275, 16.061], [-3.764, 9.904, 16.047], [-12.069, 11.214, 16.234], [-7.7, 12.767, 16.209], [-1.612, 5.208, 17.825], [2.433, 6.624, 18.195], [-5.459, 7.912, 17.572], [-1.119, 9.377, 17.698], [-9.336, 10.66, 17.576], [-5.054, 12.101, 17.722], [1.818, 2.24, 18.132], [-8.643, 14.942, 18.094], [0.541, 4.626, 20.474], [-0.067, 0.408, 20.474], [-3.107, 7.439, 20.474], [-3.715, 3.22, 20.474], [-6.754, 10.252, 20.474], [-7.362, 6.033, 20.474], [-10.402, 13.064, 20.474], [-11.01, 8.845, 20.474], [-1.08, 2.751, 22.087], [3.176, 4.158, 22.087], [-4.728, 5.564, 22.087], [-0.472, 6.97, 22.087], [-8.376, 8.376, 22.087], [-4.12, 9.783, 22.087], [-12.023, 11.189, 22.087], [-7.768, 12.595, 22.087], [-2.093, 5.095, 24.485], [2.162, 6.502, 24.485], [-5.741, 7.908, 24.485], [-1.485, 9.314, 24.485], [-9.389, 10.72, 24.485], [-5.133, 12.127, 24.485], [1.554, 2.283, 24.485], [-8.781, 14.939, 24.485], [0.541, 4.626, 26.098], [-0.067, 0.408, 26.098], [-3.107, 7.439, 26.098], [-3.715, 3.22, 26.098], [-6.754, 10.252, 26.098], [-7.362, 6.033, 26.098], [-10.402, 13.064, 26.098], [-11.01, 8.845, 26.098]]}, "run_times": ["search of a film's placings with PET-MAD (168 atoms): 89 s on 16 vCPUs (Intel Xeon).", "r²SCAN+rVV10 relaxation of a slab, 5 runs (48 to 168 atoms): 38 to 852 s each on 16 vCPUs (AMD EPYC)."]}